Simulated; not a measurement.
{"material": "amorphous Hf₀.₉Ca₀.₁O₁.₉ on InAlAs₂", "family": "amorphous insulators on silicon, germanium and other cubic channels", "design": {"channel": "InAlAs2", "host": "Hf", "guest": "Ca", "share": 0.1, "nitrogen": 0}, "what": "one periodic stack of amorphous Hf₀.₉Ca₀.₁O₁.₉ and InAlAs₂(001), with two interfaces", "formula": "Al24Ca5Hf43In24As40O103", "method": "A stack is periodic, with two abrupt interfaces on InAlAs₂(001), and has no native oxide, interlayer, hydrogen or fixed charge. Both of the channel's faces end in Al and In. The insulator has just enough extra anions to take the electrons of the faces' cut bonds. The channel is an unstrained, ordered cell of eight atoms, and not a random alloy. The insulator was melted and quenched between the faces by the learned potential PET-MAD, with every mass set to 25 u, under restraints that keep the channel whole, its back bonds free of anions, the anions apart and the film unpolarised. Then r²SCAN relaxed it for up to about eight steps at one k-point, with the channel's inner planes held, and lined up the two sides by the potentials at their atoms. The insulator's edges are medians over 6 cells of the glass alone, which PET-MAD quenched and r²SCAN relaxed. They are from PBE0 with 1/ε∞ of exact exchange, in one snapshot of PET-MAD's zero-point and 300 K vibrations. The channel's edges are HSE06's at r²SCAN's lattice, with the valence edge raised as spin–orbit coupling raises r²SCAN's. The code is our DFT code, but for the channel's lattice and spin–orbit shift and the glass's ε∞, which are VASP's.", "check_against_measurements": {"summary": "This method failed its check, against internal photoemission from one group on 12 channels and photoemission from seven groups on silicon. Between channels, a change in the insulator's conduction edge over the channel's valence edge was 0.68 eV off (root mean square), where 0.5 was allowed and predicting no change gives 0.70. A change of insulator was 0.69 eV off for electrons, against 0.64, and 0.87 for holes, against 0.92. Without silica, both were about twice as far off as predicting no change. Against internal photoemission, the conduction edges of insulators other than silica lay 0.5 eV too low on silicon, on average, and 0.5 eV too high on germanium. Barriers for holes were 0.7 eV too high on average, and Al₂O₃'s and HfO₂'s on silicon 0.9 to 2.3 eV too high. Nine of the alloy channels weren't compared, SiGe among them. The channel's gap, which the barrier for electrons subtracts, is unchecked, as are the density, the permittivity and the bonds.", "properties": {}}, "caveats": ["The potential feels no long-range field, and it sets where the ions near the interface end up, and so the interface's dipole. Melting eight pairs again in r²SCAN moved their mean barriers by up to 0.7 eV, and the standard errors leave that out.", "A stack has a gap if r²SCAN gives it over 0.3 eV at its one k-point. The others are averaged in, and the mean is unsound if they are the majority.", "By our own rule, a cell is partly crystallised if its cations' strongest Bragg peak is over half a perfect crystal's. Glassy ones have 0.15 to 0.4 of it, and some lie between.", "The hybrid's gaps of these glasses can miss those of real films by about 2 eV either way. Silica's is 9.9 eV against a measured 8.9 (Afanas'ev and Stesmans, 2000)."], "this_stack": {"electron_barrier_ev": 1.774, "hole_barrier_ev": 3.101, "r2scan_gap_at_one_k_point_ev": 1.687}, "mean_of_all_stacks": {"electron_barrier_ev": 2.004, "hole_barrier_ev": 2.871, "percent_with_a_gap": 100.0}, "partly_crystallised": false, "strongest_bragg_peak_of_the_cations": 0.179, "mean_atom_of_the_channel_faces": {"bonds_to_insulator_anions": 2.25, "bonds_to_insulator_cations": 0.188, "bonds_along_the_face": 0.0, "share_with_under_four_bonds": 0.0}, "largest_force_left_ev_angstrom": 0.083, "quench_ps": 13.8, "structure_from_learned_potential": {"lattice_angstrom": [[11.771, 0.0, 0.0], [0.0, 11.771, 0.0], [0.0, 0.0, 31.491]], "sites_fractional": [["Al", 0.9872, 0.0246, 0.4542], ["In", 0.2113, 0.2085, 0.4721], ["Al", 0.9815, 0.4947, 0.4666], ["In", 0.2691, 0.7749, 0.4718], ["Al", 0.4639, 0.0131, 0.5021], ["In", 0.7866, 0.2882, 0.4542], ["Al", 0.5229, 0.4837, 0.4715], ["In", 0.7097, 0.7217, 0.4625], ["As", 0.1067, 0.3649, 0.4242], ["As", 0.3856, 0.1164, 0.4308], ["As", 0.1099, 0.8721, 0.422], ["As", 0.3902, 0.6202, 0.4292], ["As", 0.61, 0.3714, 0.4151], ["As", 0.8801, 0.1368, 0.4066], ["As", 0.5908, 0.8729, 0.423], ["As", 0.8828, 0.6312, 0.4195], ["Al", 0.0084, 0.2576, 0.3694], ["In", 0.2531, 0.9998, 0.3768], ["Al", 0.0001, 0.7497, 0.3734], ["In", 0.249, 0.4981, 0.3788], ["Al", 0.4907, 0.2394, 0.3754], ["In", 0.7342, 0.9836, 0.3738], ["Al", 0.4975, 0.7443, 0.3747], ["In", 0.751, 0.5036, 0.3726], ["As", 0.1142, 0.125, 0.3271], ["As", 0.3858, 0.375, 0.3271], ["As", 0.1142, 0.625, 0.3271], ["As", 0.3858, 0.875, 0.3271], ["As", 0.6142, 0.125, 0.3271], ["As", 0.8858, 0.375, 0.3271], ["As", 0.6142, 0.625, 0.3271], ["As", 0.8858, 0.875, 0.3271], ["Al", 0.0, 0.0, 0.2803], ["In", 0.25, 0.25, 0.2803], ["Al", 0.0, 0.5, 0.2803], ["In", 0.25, 0.75, 0.2803], ["Al", 0.5, 0.0, 0.2803], ["In", 0.75, 0.25, 0.2803], ["Al", 0.5, 0.5, 0.2803], ["In", 0.75, 0.75, 0.2803], ["As", 0.1142, 0.375, 0.2336], ["As", 0.3858, 0.125, 0.2336], ["As", 0.1142, 0.875, 0.2336], ["As", 0.3858, 0.625, 0.2336], ["As", 0.6142, 0.375, 0.2336], ["As", 0.8858, 0.125, 0.2336], ["As", 0.6142, 0.875, 0.2336], ["As", 0.8858, 0.625, 0.2336], ["Al", 0.0, 0.25, 0.1869], ["In", 0.25, 0.0, 0.1869], ["Al", 0.0, 0.75, 0.1869], ["In", 0.25, 0.5, 0.1869], ["Al", 0.5, 0.25, 0.1869], ["In", 0.75, 0.0, 0.1869], ["Al", 0.5, 0.75, 0.1869], ["In", 0.75, 0.5, 0.1869], ["As", 0.1142, 0.125, 0.1402], ["As", 0.3858, 0.375, 0.1402], ["As", 0.1142, 0.625, 0.1402], ["As", 0.3858, 0.875, 0.1402], ["As", 0.6142, 0.125, 0.1402], ["As", 0.8858, 0.375, 0.1402], ["As", 0.6142, 0.625, 0.1402], ["As", 0.8858, 0.875, 0.1402], ["Al", 0.9962, 0.0056, 0.0944], ["In", 0.2452, 0.2553, 0.0895], ["Al", 0.0125, 0.4905, 0.0917], ["In", 0.2545, 0.7455, 0.0945], ["Al", 0.5046, 0.9982, 0.0957], ["In", 0.7606, 0.2402, 0.0941], ["Al", 0.5028, 0.5012, 0.0919], ["In", 0.7605, 0.7395, 0.0933], ["As", 0.1307, 0.3904, 0.032], ["As", 0.3895, 0.1214, 0.0508], ["As", 0.1266, 0.8863, 0.0514], ["As", 0.3943, 0.6349, 0.0445], ["As", 0.6361, 0.382, 0.0466], ["As", 0.9133, 0.1429, 0.0463], ["As", 0.6398, 0.8877, 0.0522], ["As", 0.9088, 0.621, 0.0473], ["Al", 0.0327, 0.2949, 0.9691], ["In", 0.2703, 0.9837, 0.9993], ["Al", 0.038, 0.7535, 0.0043], ["In", 0.26, 0.5477, 0.9844], ["Al", 0.5376, 0.2275, 0.0118], ["In", 0.7679, 0.0256, 0.0052], ["Al", 0.5053, 0.7894, 0.0091], ["In", 0.8158, 0.4589, 0.0017], ["O", 0.3312, 0.0875, 0.9463], ["Hf", 0.599, 0.1081, 0.7079], ["O", 0.1845, 0.9554, 0.7841], ["O", 0.9082, 0.1994, 0.6759], ["O", 0.8806, 0.8886, 0.6632], ["O", 0.835, 0.9377, 0.5704], ["O", 0.8132, 0.0356, 0.9414], ["O", 0.7495, 0.7122, 0.5273], ["O", 0.9884, 0.0999, 0.5834], ["O", 0.7406, 0.1538, 0.7398], ["Hf", 0.3438, 0.3087, 0.762], ["Hf", 0.2239, 0.0628, 0.8968], ["Hf", 0.1451, 0.3469, 0.8645], ["O", 0.2604, 0.5992, 0.6827], ["Hf", 0.1924, 0.7938, 0.9112], ["O", 0.0425, 0.7125, 0.7072], ["Hf", 0.5612, 0.6569, 0.6231], ["Hf", 0.8441, 0.7619, 0.5757], ["Hf", 0.0057, 0.9377, 0.8185], ["O", 0.6602, 0.7967, 0.8263], ["O", 0.2233, 0.7408, 0.5352], ["O", 0.3459, 0.4621, 0.9321], ["O", 0.6665, 0.1186, 0.5785], ["Hf", 0.9036, 0.7181, 0.7605], ["Hf", 0.4981, 0.1042, 0.6062], ["O", 0.5084, 0.4264, 0.8759], ["O", 0.9815, 0.5533, 0.7606], ["O", 0.2207, 0.4955, 0.8593], ["O", 0.8622, 0.2369, 0.8804], ["O", 0.499, 0.1398, 0.7589], ["O", 0.0706, 0.4243, 0.6828], ["O", 0.5305, 0.2941, 0.598], ["O", 0.3371, 0.8088, 0.7626], ["Hf", 0.6773, 0.9228, 0.7887], ["O", 0.3489, 0.3229, 0.6901], ["O", 0.6451, 0.5608, 0.7931], ["Hf", 0.4989, 0.0652, 0.9425], ["O", 0.9153, 0.9822, 0.8681], ["O", 0.3433, 0.8976, 0.8907], ["O", 0.4141, 0.5233, 0.6289], ["Hf", 0.0758, 0.646, 0.5521], ["Hf", 0.2978, 0.8732, 0.5704], ["O", 0.9976, 0.806, 0.5414], ["O", 0.2672, 0.2508, 0.8933], ["O", 0.4229, 0.891, 0.9786], ["O", 0.075, 0.5693, 0.4979], ["Hf", 0.6674, 0.3867, 0.6263], ["O", 0.4343, 0.2795, 0.8171], ["O", 0.2563, 0.1657, 0.7405], ["O", 0.4272, 0.9618, 0.5932], ["Hf", 0.3781, 0.5633, 0.8782], ["O", 0.4825, 0.9421, 0.812], ["O", 0.5631, 0.7217, 0.9657], ["Hf", 0.9362, 0.1102, 0.9103], ["Hf", 0.0385, 0.8182, 0.6569], ["O", 0.4682, 0.6119, 0.7324], ["Hf", 0.2819, 0.6403, 0.6212], ["Hf", 0.5906, 0.2655, 0.5371], ["O", 0.357, 0.9094, 0.509], ["Hf", 0.9188, 0.6922, 0.9248], ["O", 0.721, 0.3639, 0.5612], ["O", 0.1944, 0.7903, 0.6192], ["O", 0.5991, 0.9541, 0.5105], ["O", 0.3249, 0.1841, 0.6094], ["Ca", 0.7417, 0.9229, 0.8883], ["Hf", 0.1735, 0.8227, 0.7439], ["O", 0.656, 0.0083, 0.6538], ["O", 0.084, 0.0773, 0.4923], ["O", 0.782, 0.7358, 0.8947], ["O", 0.4183, 0.7289, 0.5978], ["O", 0.1352, 0.191, 0.6503], ["O", 0.0971, 0.1458, 0.8615], ["O", 0.33, 0.6892, 0.9232], ["O", 0.1908, 0.546, 0.5845], ["O", 0.6341, 0.9355, 0.7283], ["Hf", 0.2914, 0.1737, 0.6743], ["O", 0.059, 0.3735, 0.92], ["Hf", 0.554, 0.4091, 0.8103], ["O", 0.5857, 0.7264, 0.6799], ["O", 0.1663, 0.9375, 0.9424], ["O", 0.0525, 0.7108, 0.8864], ["O", 0.1358, 0.6896, 0.9681], ["O", 0.9793, 0.7109, 0.6138], ["Hf", 0.1552, 0.1742, 0.583], ["O", 0.7054, 0.3374, 0.8078], ["O", 0.8979, 0.3207, 0.7645], ["O", 0.8286, 0.3838, 0.6464], ["Hf", 0.8023, 0.2941, 0.7112], ["O", 0.61, 0.1087, 0.9891], ["O", 0.3091, 0.0742, 0.8353], ["O", 0.0609, 0.1559, 0.9497], ["O", 0.8469, 0.6422, 0.8114], ["O", 0.2783, 0.468, 0.7463], ["O", 0.6514, 0.2599, 0.6746], ["O", 0.8589, 0.428, 0.4891], ["O", 0.4935, 0.3951, 0.7479], ["Hf", 0.4969, 0.1103, 0.8224], ["O", 0.5698, 0.9351, 0.9132], ["O", 0.883, 0.3245, 0.9638], ["Hf", 0.3499, 0.6374, 0.7777], ["Hf", 0.1661, 0.1308, 0.7962], ["Hf", 0.4194, 0.3125, 0.9094], ["Ca", 0.3478, 0.3744, 0.5706], ["Hf", 0.8338, 0.4566, 0.7945], ["O", 0.4721, 0.1363, 0.5362], ["O", 0.9843, 0.4266, 0.8435], ["Hf", 0.6445, 0.5943, 0.7258], ["O", 0.9304, 0.8002, 0.9704], ["O", 0.5018, 0.1574, 0.8879], ["O", 0.707, 0.1837, 0.4996], ["O", 0.1859, 0.6509, 0.7669], ["O", 0.478, 0.2616, 0.9632], ["Hf", 0.9994, 0.3168, 0.6442], ["O", 0.4501, 0.103, 0.67], ["Hf", 0.121, 0.5427, 0.7208], ["O", 0.1751, 0.9925, 0.568], ["O", 0.7736, 0.4904, 0.8634], ["O", 0.4864, 0.3907, 0.5136], ["O", 0.7023, 0.7692, 0.6155], ["Hf", 0.4785, 0.7901, 0.9194], ["Hf", 0.0079, 0.9775, 0.5416], ["Hf", 0.7078, 0.8534, 0.6745], ["O", 0.2338, 0.2522, 0.5343], ["O", 0.0626, 0.3167, 0.5877], ["O", 0.1499, 0.9113, 0.8604], ["O", 0.5907, 0.505, 0.6714], ["O", 0.3132, 0.7151, 0.8382], ["O", 0.643, 0.5581, 0.4882], ["O", 0.0045, 0.0848, 0.7882], ["Ca", 0.079, 0.6045, 0.8275], ["O", 0.5323, 0.6628, 0.8798], ["O", 0.7647, 0.7236, 0.7232], ["Hf", 0.7605, 0.5222, 0.5356], ["O", 0.6585, 0.5462, 0.5916], ["Ca", 0.8255, 0.1795, 0.8063], ["O", 0.2001, 0.2985, 0.8033], ["Hf", 0.7329, 0.0297, 0.5283], ["Hf", 0.6919, 0.6452, 0.8511], ["Hf", 0.4096, 0.4851, 0.6935], ["O", 0.8827, 0.9921, 0.4933], ["Hf", 0.3228, 0.8906, 0.8239], ["O", 0.8743, 0.5372, 0.9413], ["Ca", 0.833, 0.0707, 0.6283], ["O", 0.1486, 0.911, 0.6924], ["O", 0.7611, 0.4688, 0.7318], ["O", 0.849, 0.8868, 0.7859], ["Hf", 0.8881, 0.4006, 0.8987], ["O", 0.9032, 0.5874, 0.5573], ["O", 0.4217, 0.5286, 0.8162], ["O", 0.6701, 0.0599, 0.8255], ["O", 0.0424, 0.7903, 0.7882]]}, "structure_after_r2scan": {"lattice_angstrom": [[11.771, 0.0, 0.0], [0.0, 11.771, 0.0], [0.0, 0.0, 31.491]], "sites_fractional": [["Al", 0.9804, 0.0243, 0.4533], ["In", 0.2042, 0.2067, 0.4726], ["Al", 0.9748, 0.4938, 0.4661], ["In", 0.2626, 0.7764, 0.4727], ["Al", 0.4546, 0.0169, 0.5032], ["In", 0.7811, 0.2881, 0.4539], ["Al", 0.5165, 0.483, 0.4711], ["In", 0.7057, 0.7192, 0.4613], ["As", 0.1036, 0.3645, 0.4246], ["As", 0.3814, 0.1187, 0.4316], ["As", 0.1057, 0.8713, 0.4223], ["As", 0.3854, 0.6228, 0.4295], ["As", 0.6059, 0.3716, 0.4151], ["As", 0.8747, 0.1383, 0.4061], ["As", 0.5903, 0.8724, 0.4226], ["As", 0.8791, 0.6311, 0.4192], ["Al", 0.0068, 0.2566, 0.3696], ["In", 0.2511, 0.9985, 0.3773], ["Al", 0.9981, 0.7483, 0.3731], ["In", 0.2472, 0.4974, 0.3788], ["Al", 0.4894, 0.2386, 0.3753], ["In", 0.7324, 0.9818, 0.3735], ["Al", 0.497, 0.7439, 0.3744], ["In", 0.7491, 0.5018, 0.3724], ["As", 0.1142, 0.125, 0.3271], ["As", 0.3858, 0.375, 0.3271], ["As", 0.1142, 0.625, 0.3271], ["As", 0.3858, 0.875, 0.3271], ["As", 0.6142, 0.125, 0.3271], ["As", 0.8858, 0.375, 0.3271], ["As", 0.6142, 0.625, 0.3271], ["As", 0.8858, 0.875, 0.3271], ["Al", 0.0, 0.0, 0.2803], ["In", 0.25, 0.25, 0.2803], ["Al", 0.0, 0.5, 0.2803], ["In", 0.25, 0.75, 0.2803], ["Al", 0.5, 0.0, 0.2803], ["In", 0.75, 0.25, 0.2803], ["Al", 0.5, 0.5, 0.2803], ["In", 0.75, 0.75, 0.2803], ["As", 0.1142, 0.375, 0.2336], ["As", 0.3858, 0.125, 0.2336], ["As", 0.1142, 0.875, 0.2336], ["As", 0.3858, 0.625, 0.2336], ["As", 0.6142, 0.375, 0.2336], ["As", 0.8858, 0.125, 0.2336], ["As", 0.6142, 0.875, 0.2336], ["As", 0.8858, 0.625, 0.2336], ["Al", 0.0, 0.25, 0.1869], ["In", 0.25, 0.0, 0.1869], ["Al", 0.0, 0.75, 0.1869], ["In", 0.25, 0.5, 0.1869], ["Al", 0.5, 0.25, 0.1869], ["In", 0.75, 0.0, 0.1869], ["Al", 0.5, 0.75, 0.1869], ["In", 0.75, 0.5, 0.1869], ["As", 0.1142, 0.125, 0.1402], ["As", 0.3858, 0.375, 0.1402], ["As", 0.1142, 0.625, 0.1402], ["As", 0.3858, 0.875, 0.1402], ["As", 0.6142, 0.125, 0.1402], ["As", 0.8858, 0.375, 0.1402], ["As", 0.6142, 0.625, 0.1402], ["As", 0.8858, 0.875, 0.1402], ["Al", 0.9918, 0.0088, 0.0941], ["In", 0.2406, 0.2596, 0.0899], ["Al", 0.0095, 0.4926, 0.091], ["In", 0.2491, 0.7497, 0.0944], ["Al", 0.5007, 0.0002, 0.0959], ["In", 0.758, 0.2437, 0.0938], ["Al", 0.4992, 0.5038, 0.092], ["In", 0.7559, 0.7432, 0.0938], ["As", 0.1253, 0.3933, 0.0306], ["As", 0.3789, 0.1199, 0.0519], ["As", 0.1118, 0.8823, 0.0512], ["As", 0.3867, 0.636, 0.0445], ["As", 0.6283, 0.383, 0.0464], ["As", 0.908, 0.1447, 0.0447], ["As", 0.6304, 0.886, 0.0514], ["As", 0.8986, 0.6206, 0.0473], ["Al", 0.0234, 0.3026, 0.967], ["In", 0.2537, 0.9848, 0.0006], ["Al", 0.0165, 0.7533, 0.0028], ["In", 0.2477, 0.5594, 0.984], ["Al", 0.5239, 0.2298, 0.0136], ["In", 0.7526, 0.0297, 0.0071], ["Al", 0.4918, 0.7912, 0.0085], ["In", 0.8039, 0.4616, 0.0011], ["O", 0.3092, 0.0921, 0.9461], ["Hf", 0.5949, 0.1028, 0.7072], ["O", 0.164, 0.962, 0.7859], ["O", 0.8981, 0.2036, 0.6752], ["O", 0.8684, 0.8942, 0.6602], ["O", 0.8264, 0.9388, 0.5693], ["O", 0.7921, 0.0487, 0.9428], ["O", 0.7439, 0.7121, 0.526], ["O", 0.9774, 0.1012, 0.5829], ["O", 0.7299, 0.1606, 0.7395], ["Hf", 0.3125, 0.3238, 0.7603], ["Hf", 0.1898, 0.0755, 0.9006], ["Hf", 0.1228, 0.3528, 0.8635], ["O", 0.2464, 0.6049, 0.6806], ["Hf", 0.168, 0.7993, 0.913], ["O", 0.0321, 0.7243, 0.7045], ["Hf", 0.5494, 0.6579, 0.6213], ["Hf", 0.8359, 0.7632, 0.5748], ["Hf", 0.9781, 0.9462, 0.8189], ["O", 0.6184, 0.7739, 0.8047], ["O", 0.2155, 0.7424, 0.5359], ["O", 0.3296, 0.4696, 0.9325], ["O", 0.6602, 0.1198, 0.5774], ["Hf", 0.8775, 0.7311, 0.7624], ["Hf", 0.494, 0.1062, 0.6085], ["O", 0.4784, 0.4206, 0.873], ["O", 0.9624, 0.5677, 0.7596], ["O", 0.2021, 0.5005, 0.8578], ["O", 0.8346, 0.2518, 0.8795], ["O", 0.5189, 0.0826, 0.7645], ["O", 0.0559, 0.4305, 0.6839], ["O", 0.5222, 0.2938, 0.5979], ["O", 0.3194, 0.8188, 0.764], ["Hf", 0.6313, 0.9313, 0.7876], ["O", 0.3198, 0.3323, 0.6899], ["O", 0.6288, 0.5519, 0.7907], ["Hf", 0.4775, 0.0684, 0.9454], ["O", 0.8931, 0.0078, 0.8684], ["O", 0.3159, 0.8943, 0.8927], ["O", 0.4008, 0.5258, 0.6274], ["Hf", 0.0651, 0.6476, 0.5509], ["Hf", 0.2899, 0.8775, 0.5711], ["O", 0.9884, 0.8075, 0.5396], ["O", 0.2457, 0.2613, 0.8947], ["O", 0.407, 0.8954, 0.9797], ["O", 0.067, 0.5701, 0.4972], ["Hf", 0.6577, 0.3891, 0.6258], ["O", 0.4195, 0.2673, 0.8084], ["O", 0.2465, 0.1697, 0.7419], ["O", 0.4154, 0.9676, 0.5958], ["Hf", 0.3562, 0.5665, 0.8768], ["O", 0.4594, 0.9363, 0.8214], ["O", 0.5449, 0.7252, 0.9639], ["Hf", 0.9081, 0.1297, 0.9115], ["Hf", 0.0301, 0.8285, 0.6547], ["O", 0.4522, 0.6167, 0.7314], ["Hf", 0.2705, 0.6442, 0.6194], ["Hf", 0.5847, 0.2645, 0.5369], ["O", 0.348, 0.913, 0.5099], ["Hf", 0.8833, 0.7028, 0.9205], ["O", 0.7129, 0.3639, 0.5614], ["O", 0.1874, 0.797, 0.6199], ["O", 0.5892, 0.9558, 0.5105], ["O", 0.3144, 0.1868, 0.6109], ["Ca", 0.719, 0.9462, 0.8884], ["Hf", 0.1561, 0.8342, 0.7436], ["O", 0.6381, 0.0102, 0.651], ["O", 0.0766, 0.0769, 0.4916], ["O", 0.7516, 0.7558, 0.8877], ["O", 0.4083, 0.7326, 0.5961], ["O", 0.1226, 0.1946, 0.6506], ["O", 0.0771, 0.1659, 0.8593], ["O", 0.3088, 0.691, 0.9232], ["O", 0.1748, 0.5496, 0.585], ["O", 0.6479, 0.9363, 0.7252], ["Hf", 0.2782, 0.1768, 0.6749], ["O", 0.0408, 0.3853, 0.9191], ["Hf", 0.5311, 0.4074, 0.8084], ["O", 0.5713, 0.7308, 0.6778], ["O", 0.1451, 0.9418, 0.9451], ["O", 0.0247, 0.7181, 0.8867], ["O", 0.1228, 0.6969, 0.9689], ["O", 0.9728, 0.7167, 0.6128], ["Hf", 0.1436, 0.1756, 0.5838], ["O", 0.6838, 0.339, 0.8076], ["O", 0.88, 0.3265, 0.7658], ["O", 0.8189, 0.3895, 0.6457], ["Hf", 0.792, 0.2984, 0.7105], ["O", 0.5954, 0.1125, 0.9898], ["O", 0.2864, 0.0791, 0.8384], ["O", 0.0531, 0.1635, 0.9443], ["O", 0.8245, 0.6471, 0.811], ["O", 0.258, 0.4844, 0.7458], ["O", 0.6443, 0.2602, 0.6731], ["O", 0.8526, 0.428, 0.4894], ["O", 0.4694, 0.3972, 0.7457], ["Hf", 0.4751, 0.1083, 0.8275], ["O", 0.5454, 0.9414, 0.9134], ["O", 0.872, 0.3265, 0.9623], ["Hf", 0.3322, 0.6463, 0.7765], ["Hf", 0.1482, 0.1362, 0.7974], ["Hf", 0.3967, 0.3173, 0.913], ["Ca", 0.3429, 0.3679, 0.5708], ["Hf", 0.8092, 0.4617, 0.7933], ["O", 0.4634, 0.1382, 0.5375], ["O", 0.9636, 0.4387, 0.8437], ["Hf", 0.6289, 0.5991, 0.7243], ["O", 0.9086, 0.7997, 0.9683], ["O", 0.4812, 0.1635, 0.8905], ["O", 0.6986, 0.1832, 0.4986], ["O", 0.1677, 0.6635, 0.7655], ["O", 0.4576, 0.2652, 0.9666], ["Hf", 0.9892, 0.3225, 0.6442], ["O", 0.4425, 0.1163, 0.673], ["Hf", 0.0989, 0.5584, 0.7191], ["O", 0.1639, 0.9944, 0.5683], ["O", 0.7481, 0.5007, 0.8627], ["O", 0.481, 0.3899, 0.5133], ["O", 0.6915, 0.7677, 0.6132], ["Hf", 0.4566, 0.7939, 0.9189], ["Hf", 0.9986, 0.9788, 0.541], ["Hf", 0.6994, 0.8517, 0.6715], ["O", 0.224, 0.2507, 0.535], ["O", 0.0519, 0.3188, 0.5877], ["O", 0.1212, 0.9235, 0.8629], ["O", 0.5769, 0.5092, 0.6701], ["O", 0.2849, 0.717, 0.838], ["O", 0.6361, 0.5584, 0.4875], ["O", 0.9856, 0.0897, 0.7878], ["Ca", 0.0619, 0.6148, 0.8265], ["O", 0.5095, 0.6712, 0.8773], ["O", 0.7562, 0.7207, 0.7178], ["Hf", 0.7525, 0.5223, 0.535], ["O", 0.6468, 0.5466, 0.5901], ["Ca", 0.8023, 0.1813, 0.8069], ["O", 0.1773, 0.3076, 0.802], ["Hf", 0.7246, 0.0296, 0.5269], ["Hf", 0.6644, 0.6541, 0.8458], ["Hf", 0.3911, 0.4917, 0.6922], ["O", 0.8746, 0.9934, 0.492], ["Hf", 0.2958, 0.8941, 0.8272], ["O", 0.8486, 0.5477, 0.9405], ["Ca", 0.8213, 0.0762, 0.6269], ["O", 0.135, 0.9241, 0.6922], ["O", 0.7439, 0.471, 0.73], ["O", 0.8196, 0.8917, 0.792], ["Hf", 0.8668, 0.4131, 0.8971], ["O", 0.8939, 0.5888, 0.5577], ["O", 0.4052, 0.5351, 0.8145], ["O", 0.6499, 0.0563, 0.832], ["O", 0.0205, 0.8018, 0.7863]]}, "definitions": "The barrier for holes is the channel's valence edge less the insulator's, and that for electrons is the insulator's conduction edge less the channel's. By our own rule, the glass's valence edge passes over one filled level for every 20 anions, which in oxides usually puts it 0.2 to 0.7 eV under the highest, and with nitrogen can put it further. Its conduction edge passes over up to as many empty levels that are spread over fewer than ten atoms.", "run_times": ["r²SCAN and HSE06 on the channel's crystal in our DFT code (8 atoms): 322 s on 16 vCPUs (Intel Xeon).", "melt, quench and vibrations of the glass with PET-MAD, 6 runs (99 atoms): 1,165 to 2,119 s each on 4 vCPUs (AMD EPYC, Intel Xeon).", "r²SCAN relaxation of the glass in our DFT code, 6 runs (99 atoms): 106 to 568 s each on 16 vCPUs (AMD EPYC, Intel Xeon).", "levels of the glass in our DFT code, once with HSE06 and twice with dielectric-dependent PBE0, 6 runs (99 atoms): 459 to 1,024 s each on 16 vCPUs (AMD EPYC, Intel Xeon).", "melt and quench of the insulator on the channel with PET-MAD, 10 runs (239 atoms): 712 to 2,001 s each on 16 vCPUs (AMD EPYC, Intel Xeon).", "r²SCAN relaxation of the stack in our DFT code, 10 runs (239 atoms): 328 to 1,523 s each on 16 vCPUs (AMD EPYC, Intel Xeon)."]}